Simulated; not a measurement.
{"formula": "Ba2ZrS4", "space_group": "I4/mmm", "property": "band gap under pressure", "method": {"name": "r²SCAN+rVV10, from cells of slightly less and more volume with the shape and atoms relaxed, at 0 K", "program": "dft", "known_error": "In our tests of r²SCAN on nine mostly stiff crystals without moments, the gap's dE/d ln V was on average 1.0 eV from the measured one and its dE/dP 7 meV per GPa, though a soft crystal's error per GPa can be many times that."}, "caution": "The crystal's structure or ground state is in some doubt; see the notes after the results.", "structure": {"cell": {"a": 4.96, "c": 15.76}, "sites": [["Ba", "4e", 0, 0, 0.3582], ["Zr", "2a", 0, 0, 0], ["S", "4c", 0, 0.5, 0], ["S", "4e", 0, 0, 0.1636]], "relaxed_in": "r²SCAN+rVV10", "starting_structure": "a calculated one from the Materials Project"}, "values": {"gap_slope_with_pressure_meV_per_GPa": -21.4, "gap_slope_with_log_volume_eV": 1.34, "least_direct_gap_slope_with_log_volume_eV": 2.43, "hydrostatic_bulk_modulus_GPa": 62.5}, "ground_state": {"method": "r²SCAN+rVV10", "program": "dft", "energy_above_hull_meV_per_atom": 0, "band_gap_eV": 0.89, "magnetic_order": "none"}, "notes_on_the_results": {"notes": ["With 2% less and more volume (steps of 0.02 in ln V), and the shape and atoms relaxed, the pressure changes by +1.31 and −1.19 GPa, which is a bulk modulus of 62.5 GPa. Each 1% of volume changes a by 0.33% and c by 0.34%.", "The r²SCAN+rVV10 gap changes by −28 meV when squeezed and by +25 meV when stretched, so dE/d ln V is 1.34 eV and dE/dP is −21.4 meV per GPa.", "The least direct gap changes by −51 meV when squeezed and by +46 meV when stretched, so its dE/d ln V is 2.43 eV and its dE/dP is −38.9 meV per GPa.", "The remaining notes are on the crystal's structure and ground state.", "At its size, the gap in r²SCAN+rVV10 is typically 20 to 40% too narrow, by our tests, and can be under half the real one."]}, "run_times": {"this_property": ["r²SCAN+rVV10 relaxation in a fixed cell, 5 runs (7 atoms, 243 k-points): from 5 s (1 step) to 26 s (5 steps) on 16 vCPUs, summing to 89 s.", "r²SCAN+rVV10 single point with band energies, 3 runs (7 atoms, 147 k-points, bands at 30 k-points): 6 to 7 s each on 4 vCPUs (AMD EPYC), summing to 20 s.", "Together these used 25 vCPU-minutes."]}}